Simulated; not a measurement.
{"formula": "Rb2AgNbSe4", "space_group": "Fddd", "property": "electronic permittivity and Born charges", "method": {"name": "HSE06 perturbation theory, with the ions held, on the structure from r²SCAN+rVV10", "program": "dft", "known_error": "In our tests of HSE06 on 19 crystals without moments, the electronic permittivity was typically 2% from the measured one, and at worst 35% too low."}, "notes": ["The indices and the reflectance, at normal incidence, hold well below the gap and above the vibrations, and the polarisability is by Clausius and Mossotti's relation. A single permittivity is a mean over directions, and the single index and the reflectance follow from the mean electronic permittivity. The principal indices are listed lowest first, and the birefringence is their spread.", "Tensors have x along a and y in the plane of a and b, and a Born tensor is that of the atom at its site's listed position, with a row for each direction of the field.", "The structure's stability wasn't tested in HSE06.", "The remaining notes are on the crystal's structure and ground state.", "r²SCAN+rVV10 puts Cu's and Ag's filled d levels too high, so such a compound's gap is typically 0.6 to 1.1 eV too narrow, and can close."], "structure": {"origin_choice": 2, "cell": {"a": 6.072, "b": 13.82, "c": 24.089}, "sites": [["Rb", "16g", 0.125, 0.125, 0.4435], ["Ag", "8a", 0.125, 0.125, 0.125], ["Nb", "8b", 0.125, 0.125, 0.625], ["Se", "32h", 0.0959, 0.2712, 0.9338]], "relaxed_in": "r²SCAN+rVV10", "starting_structure": "a measured one from the Crystallography Open Database"}, "values": {"electronic_permittivity": 4.46, "refractive_index": 2.11, "principal_refractive_indices": [1.999, 2.058, 2.27], "birefringence": 0.271, "reflectance_below_the_gap": 0.128, "electronic_polarisability_Å3_per_formula_unit": 32.3, "electronic_permittivity_tensor": [[5.15, 0, 0], [0, 4.24, 0], [0, 0, 4.0]], "born_charges_e": [{"site": "Rb", "mean": 1.28, "tensor": [[1.18, 0.01, 0], [0.07, 1.37, 0], [0, 0, 1.29]]}, {"site": "Ag", "mean": 0.41, "tensor": [[0.41, 0, 0], [0, 0.41, 0], [0, 0, 0.42]]}, {"site": "Nb", "mean": 2.31, "tensor": [[3.43, 0, 0], [0, 2.01, 0], [0, 0, 1.48]]}, {"site": "Se", "mean": -1.32, "tensor": [[-1.55, 0.9, -0.75], [0.45, -1.29, 0.76], [-0.3, 0.63, -1.12]]}]}, "ground_state": {"method": "r²SCAN+rVV10", "program": "dft", "energy_above_hull_meV_per_atom": 0, "magnetic_order": "none"}, "run_times": {"this_property": ["HSE06 single point (16 atoms, 12 k-points): 33 s on 16 vCPUs (Intel Xeon).", "HSE06 DFPT permittivity and Born charges with their ground state (16 atoms, 12 k-points, further k-points of its own for the field's response): 2.5 min on 32 vCPUs (Intel Xeon).", "Together these used 90 vCPU-minutes."]}}